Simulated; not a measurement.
{"formula": "MgSb6S8I4", "space_group": "P-1", "property": "electric field gradients and quadrupole couplings", "method": {"name": "r²SCAN+rVV10", "program": "dft", "known_error": "In our tests on 74 crystals, 83 quadrupole couplings of various elements lay typically 10% from the measured ones, and within 25% four times in five, though small ones can be far off."}, "notes": ["The gradients are for atoms at rest. Vzz is the tensor's principal value of largest size. A coupling is the size of eQVzz/h, for the isotope's tabulated quadrupole moment Q (Stone, IAEA, INDC(NDS)-0833, 2021). A site's number counts its element's sites in the structure's order.", "Spin–orbit coupling is left out, which can move the gradients at and beside Sb and I. In our tests it moved some heavy elements' by next to nothing, and Bi's in Bi₂Se₃ by over half.", "The remaining notes are on the crystal's structure and ground state.", "The gap in r²SCAN+rVV10 is typically 20 to 30% too narrow, by our tests.", "With spin–orbit coupling a gap in r²SCAN+rVV10 is usually too narrow, so it needn't be nearer the real one than the gap without."], "caution": "Some of these results are doubtful; see the notes after them.", "values": {"sites": {"Mg": {"Vzz_1e21_V_per_m2": -0.74, "asymmetry": 0.43, "isotope": "25Mg", "quadrupole_coupling_size_MHz": 3.54, "highest_NQR_line_MHz": 1.03}, "Sb1": {"Vzz_1e21_V_per_m2": -21.9, "asymmetry": 0.08, "isotope": "121Sb", "quadrupole_coupling_size_MHz": 288, "highest_NQR_line_MHz": 86.1}, "Sb2": {"Vzz_1e21_V_per_m2": -20.1, "asymmetry": 0.11, "isotope": "121Sb", "quadrupole_coupling_size_MHz": 264, "highest_NQR_line_MHz": 79.1}, "Sb3": {"Vzz_1e21_V_per_m2": -20.0, "asymmetry": 0.13, "isotope": "121Sb", "quadrupole_coupling_size_MHz": 262, "highest_NQR_line_MHz": 78.3}, "S1": {"Vzz_1e21_V_per_m2": -9.26, "asymmetry": 0.76, "isotope": "33S", "quadrupole_coupling_size_MHz": 15.5, "highest_NQR_line_MHz": 8.48}, "S2": {"Vzz_1e21_V_per_m2": -9.07, "asymmetry": 0.88, "isotope": "33S", "quadrupole_coupling_size_MHz": 15.2, "highest_NQR_line_MHz": 8.53}, "S3": {"Vzz_1e21_V_per_m2": 7.42, "asymmetry": 0.36, "isotope": "33S", "quadrupole_coupling_size_MHz": 12.4, "highest_NQR_line_MHz": 6.36}, "S4": {"Vzz_1e21_V_per_m2": -12.6, "asymmetry": 0.04, "isotope": "33S", "quadrupole_coupling_size_MHz": 21.1, "highest_NQR_line_MHz": 10.5}, "I1": {"Vzz_1e21_V_per_m2": -28.4, "asymmetry": 0.94, "Vzz_axis": "at 88° to its shortest bond (to Sb)", "isotope": "127I", "quadrupole_coupling_size_MHz": 472, "highest_NQR_line_MHz": 126}, "I2": {"Vzz_1e21_V_per_m2": -14.7, "asymmetry": 0.98, "isotope": "127I", "quadrupole_coupling_size_MHz": 245, "highest_NQR_line_MHz": 65.0}}}, "structure": {"cell": {"a": 7.366, "b": 8.777, "c": 8.829, "alpha": 89.66, "beta": 108.52, "gamma": 95.7}, "sites": [["Mg", "1a", 0, 0, 0], ["Sb", "2i", 0.2211, 0.2896, 0.7905], ["Sb", "2i", 0.2389, 0.9315, 0.4324], ["Sb", "2i", 0.2447, 0.6465, 0.1437], ["S", "2i", 0.0862, 0.0049, 0.7318], ["S", "2i", 0.0841, 0.3025, 0.025], ["S", "2i", 0.0918, 0.6429, 0.3868], ["S", "2i", 0.3358, 0.9334, 0.1808], ["I", "2i", 0.3487, 0.6619, 0.8384], ["I", "2i", 0.3535, 0.2882, 0.4649]], "relaxed_in": "r²SCAN+rVV10", "starting_structure": "a guess, made by putting other elements into another crystal's structure, and relaxing or resizing it with learned potentials"}, "ground_state": {"method": "r²SCAN+rVV10", "program": "dft", "energy_above_hull_meV_per_atom": 0, "magnetic_order": "none"}, "notes_on_the_results": {"notes": ["By Löwdin's projections, I1's p orbital along the axis of Vzz holds 1.90 electrons, and the two across it 1.69 each on average; I2's p orbital along the axis of Vzz holds 1.84 electrons, and the two across it 1.73 each on average. These counts move charge from anions to cations, so they compare only between sites with like neighbours, and to about 0.03 electron. In our tests such counts followed large changes of a gradient, but not always those of about 10%.", "Where the asymmetry is near 1, Vzz's sign and axis say little."]}, "run_times": {"this_property": ["r²SCAN+rVV10 single point with electric field gradients (19 atoms, 72 k-points): 22 s on 16 vCPUs (Intel Xeon).", "r²SCAN+rVV10 single point (19 atoms, 72 k-points): 30 s on 16 vCPUs (Intel Xeon).", "Together these used 14 vCPU-minutes."]}}